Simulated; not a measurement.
{"formula": "Ba2CuTaO6", "space_group": "Fm-3m", "property": "altermagnetism and spin splitting", "method": {"name": "r²SCAN", "program": "dft", "known_error": "Its classing of a given order agreed with a second analysis for all 137 antiferromagnets in our tests, so it is as sure as the calculated order and structure."}, "notes": ["In the calculated order, spins are opposed in half of the Cu–Cu pairs at 5.70 Å and in all at 8.06 Å. The real crystal's pattern can be another.", "The values leave out spin–orbit coupling.", "The remaining notes are on the crystal's structure and ground state.", "r²SCAN can choose the wrong magnetic order, or give one to a crystal that really has none."], "caution": "The crystal's structure or ground state is in some doubt; see the notes after the results.", "values": {"is_altermagnet": false, "largest_spin_moment_within_a_sphere_μB": 0.98}, "structure": {"cell": {"a": 8.064}, "sites": [["Ba", "8c", 0.25, 0.25, 0.25], ["Cu", "4a", 0, 0, 0], ["Ta", "4b", 0.5, 0.5, 0.5], ["O", "24e", 0.253, 0, 0]], "relaxed_in": "r²SCAN", "starting_structure": "a calculated one from the Alexandria database"}, "ground_state": {"method": "r²SCAN", "program": "dft", "energy_above_hull_meV_per_atom": 36, "magnetic_order": "antiferromagnetic"}, "notes_on_the_results": {"notes": ["It isn't an altermagnet, since a translation takes one spin's atoms to the other's, which makes the two spins' bands the same at every k-point. None of the orders that were searched is one.", "The remaining notes are on the crystal's structure and ground state.", "Without a U, the gap in r²SCAN of a compound with moments on an open d shell can be several times too narrow."]}}